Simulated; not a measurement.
{"formula": "In2O3", "space_group": "Ia-3", "property": "point defect", "of": {"defect": "interstitial Cu"}, "method": {"name": "HSE06 supercell at one k-point, with the atoms relaxed from where r²SCAN left them after a search in PBEsol, and corrected for its size, with r²SCAN's changes of energy in a larger supercell of 160 atoms", "program": "VASP 6.6.1, with our DFT code for the band gap and the permittivities, and pydefect 0.10.1 for the correction", "known_error": "Twelve levels of V to Ni in five semiconductors, none an oxide or halide, lay 0.2 eV too near the valence band on average and up to 0.75; those tests had no larger supercell and no relaxation in the hybrid. This method failed a later check on impurities of many sorts, though it would have passed without the cases in Ge. It missed 11 of 52 measured levels, and we allowed at most a fifth. With each missed one put at a band edge, it was off by 17% of the gap on average, and a guess of mid-gap by 24%. That leaves out 54 more, which it hadn't settled or hadn't been run for. Of the 33 in hosts other than Ge it missed 2, and was off by 9%, against that guess's 24%."}, "notes": ["Where Cu has a partly filled d or f shell, its levels are less sure, since its starting structures and spins come from semilocal functionals, and a hybrid too can misplace such a shell.", "Each charge's spin was chosen at a k-point that splits degenerate levels, and in PBEsol unless another came close there, so a higher one may be the true one. Only its likeliest places were calculated, so a lower one may have been missed. Only the nearest neighbours are listed, so longer bonds may be left out.", "The remaining notes are on the crystal's structure and ground state.", "The gap of an oxide of Zn, Cd, In or tetravalent Sn in r²SCAN is often half the real one."], "caution": "Some of these results are doubtful; see the notes after them.", "values": {"host_band_gap_eV": 2.6, "stable_charges": [2, 1, 0], "transition_levels": [{"charges": "+2/+1", "above_valence_band_eV": 1.46, "below_conduction_band_eV": 1.13}, {"charges": "+1/0", "above_valence_band_eV": 2.57, "below_conduction_band_eV": 0.03, "kind": "shallow donor"}], "capture_of_a_carrier": {"charge_before": 1, "captures": "hole", "zero_phonon_line_eV": 1.46, "relaxation_energy_eV": 1.05, "mean_phonon_energy_meV": 47, "huang_rhys_factor": 22.2, "classical_barrier_to_nonradiative_capture_eV": 0.04, "emission_peak_if_radiative_eV": null, "emission_width_at_300_K_eV": null}}, "structure": {"cell": {"a": 10.158}, "sites": [["In", "8a", 0, 0, 0], ["In", "24d", 0.2839, 0, 0.25], ["O", "48e", 0.0954, 0.1402, 0.6321]], "relaxed_in": "r²SCAN", "starting_structure": "a measured one from the Crystallography Open Database"}, "ground_state": {"method": "r²SCAN", "program": "our DFT code", "energy_above_hull_meV_per_atom": 0, "magnetic_order": "none"}, "notes_on_the_results": {"notes": ["Charges from +3 to −1 were calculated, in a supercell of 80 atoms whose images lie 10.2 Å apart. There, at one mean-value k-point, away from Γ, VASP relaxed 17 defect structures with PBEsol, and then, with r²SCAN, the best at each charge that the defect held. A relaxation stops, often at its first step in the second functional, once it is predicted to gain under 4 meV more in the first or 8 meV in the second, and that gain is counted. One that runs out of steps may have up to 50 meV left. The size correction (after Kumagai and Oba) uses a static permittivity of 10.5.", "VASP then relaxed the perfect cell and four of the defect's structures in HSE06, on the same lattice. The perfect cell's atoms hardly moved. The valence-band top is the perfect cell's highest level, moved by r²SCAN's step from its k-point to the true top, and the gap of 2.6 eV is HSE06's by our DFT code.", "With r²SCAN, VASP also relaxed the states that are stable or nearly so in a larger supercell, of 160 atoms whose images lie 14.4 Å apart, and corrected them likewise. That changed their energies by +0.06 eV at +3, −0.17 eV at +2 and 0.00 eV at +1. HSE06 wasn't run in that cell, and its energies at those charges are given the same changes. A still larger cell might move a level by up to as much again, either way.", "As the Fermi level rises through the gap, the defect's charge goes from +2 to +1, then 0. (+2/+1) lies 1.46 eV above the valence-band top and 1.13 eV below the conduction-band bottom. (+1/0) is shallow: no deeper state of its electron was found, and a hydrogen-like model with a calculated band mass of 0.21 free-electron masses binds it by roughly 0.026 eV. No negative state was found to be stable in the gap.", "Counting from the valence-band top, the study from r²SCAN's energies, in the same gap, has (+3/+2) at 0.29 eV; (+2/+1) at 1.53 eV; (+1/0) shallow, about 0.026 eV from the conduction-band bottom by a hydrogen-like model.", "At a charge of +1, it has 6 O at 2.17 to 2.44 Å and 4 In at 2.46 to 2.59 Å. At a charge of +2, with one unpaired electron and 67% of the atoms' spin on one Cu, it has 6 O at 2.00 to 2.41 Å.", "In HSE06 some of the charge is in a band at a charge of 0, so that state is left out.", "The defect's own relaxation in HSE06 gained 0.11 eV at +3, 0.02 eV at +2 and 0.01 eV at +1.", "At a charge of +1 the defect can capture a hole from the valence-band top, which frees 1.46 eV. The atoms then move, by 2.5 amu^½ Å in mass-weighted distance, and give 1.05 eV to phonons, so the emission peaks at 0.41 eV. Of that relaxation, 0.30 eV is the correction for the cell's size, mostly for the ions' polarisation beyond it. The motion and its forces are only those within the cell. By the forces that set off that motion, the phonons' mean energy is 47 meV, and so the Huang–Rhys factor is 22. That makes the band 0.52 eV wide at half its height in the cold, and 0.62 eV at 300 K. The two states' parabolas cross 0.04 eV up, which is the classical barrier to capture without light. Any error in HSE06's gap passes into these energies. Stiff modes rule the phonons' mean energy, so the Huang–Rhys factor is a lower bound. This isn't the light of a transition within Cu's own d or f shells, which wasn't calculated. By these energies so much of what the capture frees goes to phonons that it would hardly give light, so its peak and width are only for information. In our one test, HSE06 put the emission of C in GaN 0.6 eV too low.", "These further numbers aren't settled. A state at a charge of 0 isn't counted, since some of the charge is in a band. If it is counted, then by HSE06's own states, at +3, +2, +1 and 0, (+1/0) lies 0.54 eV inside the conduction band. The energy of so spread an electron depends on the cell. At its one k-point, the perfect crystal's lowest empty level lies 0.94 eV above the conduction-band bottom, and the electron gains up to 0.12 eV by exchange with itself.", "A shallow level's depth isn't the hybrid's own, since the model takes its mass and permittivity from the study in r²SCAN. HSE06 often makes so wide a gap too narrow, by a few tenths of an eV or, in the widest, by over 2 eV, so levels may lie further from one edge or both than is given, and one just inside the true gap may be missed.", "The functionals r²SCAN, HSE06 and DD-RSH-CAM agree that this defect can turn positive (a donor level), but not on its charges: in r²SCAN and DD-RSH-CAM it is stable at a charge of +3, +2, +1 and 0; in HSE06 at +2, +1 and 0. A level counts here however deep it is, and needn't dope the crystal. Of the levels that can be compared, (+2/+1) differs most: r²SCAN, HSE06 and DD-RSH-CAM put it 58%, 56% and 84% of the way up their gaps, and differ by 28% of the gap. These results aren't independent: each hybrid starts from r²SCAN's structures and spins and tries no other charge, and r²SCAN takes HSE06's band edges.", "Across a series of dopants between the atoms in this crystal, r²SCAN and HSE06 agree on the trend of the levels that both give as values. Among 5 dopants, 11 pairs of those levels have the same charges and lie at least 5% of the gap apart in some functional, and both put 11 of these pairs in the same order. That leaves out any level that one of them doesn't settle, on which they may agree less. On whether a dopant can turn positive, negative, both or neither anywhere in the gap, they agree for 7 of the 7 whose stable charges both give. DD-RSH-CAM has too few of those levels to be compared."]}, "run_times": {"this_property": ["Our DFT code, r²SCAN single point (40 atoms, 3×3×3 k-mesh): 7 s on 4 vCPUs (AMD EPYC).", "Our DFT code, HSE06 single point with band energies (40 atoms, 3×3×3 k-mesh, bands at 4 k-points): 1.7 min on 32 vCPUs (AMD EPYC).", "Our DFT code, r²SCAN single point with band energies (40 atoms, 32 k-points, bands at 4 k-points): 18 s on 4 vCPUs (AMD EPYC).", "Our DFT code, r²SCAN DFPT Γ-point phonons, permittivity and Born charges with their ground state (40 atoms, 3×3×3 k-mesh, further k-points of its own for the field's response): 2.6 min on 16 vCPUs (AMD EPYC).", "pydefect, finite-size charge corrections, 27 runs: 2 to 4 s each on 4 vCPUs (AMD EPYC), summing to 85 s.", "Its runs, timed or not, include those on the perfect crystal, and the semilocal search for the defect's structures."]}}